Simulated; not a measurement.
{"formula": "Cs2AgPbF6", "space_group": "Fm-3m", "property": "orbital make-up of the electronic states", "method": {"name": "r²SCAN, with Löwdin's projections of the states", "program": "our DFT code", "known_error": "In our tests on 61 crystals, our DFT code and VASP agreed within 0.05 eV on a centre and 1 point on a share nine times in ten, but another choice of orbitals often changes a share by 10 to 60% of itself, and typically moves a centre by 0.1 eV, or by 0.3 for an early metal's d and 0.7 for a metal's p."}, "notes": ["Our DFT code projects the states on free atoms' orbitals, made orthogonal by Löwdin's method, and our own script averages over energy, so counts and shares are approximate.", "A shell's centre is the mean energy of the middle 80% of its filled states, over all its element's atoms, and its marks are the means around their 10% and 90% points. Its count includes its share of the bonds, so a formally empty shell has one too.", "What a shell has below the lowest energy that is counted, as in the 2s bands of N, O and F, is left out, so its count can be short.", "Energies are from the Fermi level, and states are counted down to −12 eV, or −17 for Cs 5p and Pb 6s. A shell may have gaps between its marks, so its centre is a mean and needn't be a level. Weight in a distant band can pull a mark far out, and the centre too.", "Densities of states are of both spins, and are converged to about 5%, except beside narrow peaks and in dips. Those at the Fermi level are averaged over about 0.1 eV, so beside a steep edge they take in its tail.", "The empty d shell of Cs isn't projected on, though those of Ca, Sr and Ba are. So the other atoms' figures take in part of that weight, and can read up to about a fifth higher than they would beside one of those three.", "The rest of the states lies in shells that aren't named, such as most elements' outer s, or in no orbital, as between the atoms. Most metals' empty p shells aren't projected on, so their neighbours' counts and shares take in part of that weight.", "These states are calculated without spin–orbit coupling, which would split Cs 5p and Pb 6p."], "caution": "The crystal's structure or ground state is in some doubt; see the notes after the results.", "structure": {"cell": {"a": 9.216}, "sites": [["Cs", "8c", 0.25, 0.25, 0.25], ["Ag", "4a", 0, 0, 0], ["Pb", "4b", 0.5, 0.5, 0.5], ["F", "24e", 0.2495, 0, 0]], "relaxed_in": "r²SCAN", "starting_structure": "a calculated one from the Open Quantum Materials Database"}, "values": {"filled_shells": {"Cs 5p": {"electrons_per_atom": 5.9, "centre_eV": -7.31, "lower_mark_eV": -7.5, "upper_mark_eV": -6.4}, "Ag 4d": {"electrons_per_atom": 9.6, "centre_eV": -2.08, "lower_mark_eV": -4.5, "upper_mark_eV": -0.8}, "Pb 6s": {"electrons_per_atom": 1.6, "centre_eV": -5.93, "lower_mark_eV": -8.2, "upper_mark_eV": -0.8}, "Pb 6p": {"electrons_per_atom": 0.7, "centre_eV": -5.11, "lower_mark_eV": -7.1, "upper_mark_eV": -2.4}, "F 2p": {"electrons_per_atom": 5.7, "centre_eV": -3.87, "lower_mark_eV": -5.5, "upper_mark_eV": -2.8}}, "states_at_the_fermi_level_per_eV_per_atom": 0.16, "mean_states_per_eV_per_atom_in_ranges_from_the_fermi_level": {"−1.5 to 0 eV": 0.24, "−0.3 to 0 eV": 0.14, "0 to 0.3 eV": 0.18, "0 to 1.5 eV": 0.067}, "shares_at_the_fermi_level_percent": {"F 2p": 44, "Ag 4d": 29, "Pb 6s": 22, "Pb 6p": 1, "the rest": 4}, "states_at_the_fermi_level_per_eV_per_atom_of_its_element": {"Ag 4d": 0.46, "Pb 6s": 0.34, "Pb 6p": 0.013, "F 2p": 0.12}}, "ground_state": {"method": "r²SCAN", "program": "our DFT code", "energy_above_hull_meV_per_atom": 6, "magnetic_order": "none"}, "notes_on_the_results": {"notes": ["Within 1.5 eV of the Fermi level the density of states, per eV and atom and averaged over about 0.1 eV, is highest (0.63) at −0.80 eV. It stays above half of that from −0.97 to −0.58 eV. Within 1.5 eV of the Fermi level it is lowest (0.000) at the upper end of that range.", "The remaining notes are on the crystal's structure and ground state.", "The crystal's relaxation began in space group Immm with 10 atoms in the primitive cell, and ended within 0.03 Å of the higher symmetry of space group Fm-3m.", "In our runs, under 1% of the halogen-rich crystals that began from a measured structure were metals without moments. So the real crystal may distort, split its valences or take moments, and have a gap, though HSE06 seldom opened one in such a metal's own structure."]}, "run_times": {"this_property": ["Our DFT code, r²SCAN single point with density of states (10 atoms, 8×8×8 k-mesh, 14×14×14 k-mesh for the density of states): 40 s on 16 vCPUs (Intel Xeon)."]}}